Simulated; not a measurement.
{"formula": "Pb2CdUO6", "space_group": "P2_1/c", "property": "Seebeck coefficient against doping and temperature", "of": {"carriers": "electrons"}, "method": {"name": "Boltzmann equation at a constant relaxation time, on r²SCAN's bands with spin–orbit coupling", "program": "The DFT code and BoltzTraP2 26.3.1", "known_error": "In our only tests with gaps over 1 eV in r²SCAN, on three oxides and TiCoSb, whose gaps reach 2.2 eV, it fell short of all 14 measured coefficients, typically by a third. Our checks add no k-points between the lines that a note describes, so a value can occasionally be off by several times what they show, above all where many bands cross near an edge, as in a supercell."}, "notes": ["Each mass is that of one parabolic band with as many electrons and the same conductivity or Seebeck coefficient.", "The values without an axis are for grains of all orientations side by side. In so low a symmetry the axes are the conductivity's principal ones, which are found anew at each doping and temperature.", "While one sign of carrier conducts, the coefficient depends on how the relaxation time changes with energy, and not on its length. The second set of values has scattering in proportion to the density of states, which in doped crystals missed measurements by more, nearly always falling short, and sometimes had the wrong sign.", "Doping only moves the Fermi level in the static crystal's bands, which is crude at 10²¹ per cm³. Phonon drag and polarons are left out, and whether the crystal can be so doped or so heated isn't calculated.", "The remaining notes are on the crystal's structure and ground state.", "Where empty 5f levels set the gap, that in r²SCAN can be far narrower than a hybrid functional's, and we haven't tested it against measurement.", "With spin–orbit coupling a gap in r²SCAN is usually too narrow, so it needn't be nearer the real one than the gap without."], "caution": "Some of these results are doubtful; see the notes after them.", "structure": {"cell": {"a": 5.884, "b": 6.1, "c": 10.408, "beta": 124.46}, "sites": [["Pb", "4e", 0.2453, 0.0462, 0.7341], ["Cd", "2a", 0, 0, 0], ["U", "2d", 0.5, 0, 0.5], ["O", "4e", 0.1672, 0.1742, 0.4751], ["O", "4e", 0.2774, 0.7255, 0.4518], ["O", "4e", 0.3497, 0.0415, 0.2577]], "relaxed_in": "r²SCAN", "starting_structure": "a calculated one from the Materials Project"}, "values": {"net_doping_per_cm3": [1e+18, 1e+19, 1e+20, 1e+21], "seebeck_coefficient_microvolt_per_K": {"300 K": [-796, -598, -399, -200], "600 K": [-820, -621, -422, -220], "900 K": [-773, -624, -426, -222]}, "seebeck_coefficient_with_scattering_by_density_of_states_microvolt_per_K": {"300 K": [-793, -594, -397, -205], "600 K": [-834, -636, -437, -236], "900 K": [-597, -636, -440, -237]}, "seebeck_coefficient_by_axis_microvolt_per_K": {"best conducting": {"300 K": [-795, -596, -398, -198], "600 K": [-819, -621, -422, -219], "900 K": [-795, -624, -425, -222]}, "second": {"300 K": [-788, -590, -391, -189], "600 K": [-811, -613, -414, -212], "900 K": [-760, -619, -421, -218]}, "third": {"300 K": [-817, -619, -420, -224], "600 K": [-835, -637, -438, -235], "900 K": [-752, -633, -434, -230]}}, "conductivity_over_relaxation_time_1e18_per_ohm_m_s": {"300 K": [0.0011, 0.011, 0.11, 1.0], "600 K": [0.00069, 0.0069, 0.069, 0.65], "900 K": [0.00052, 0.0051, 0.05, 0.48]}, "conductivity_over_relaxation_time_by_axis_1e18_per_ohm_m_s": {"best conducting": {"300 K": [0.0014, 0.014, 0.14, 1.3], "600 K": [0.00089, 0.0089, 0.088, 0.83], "900 K": [0.00066, 0.0065, 0.065, 0.61]}, "second": {"300 K": [0.0013, 0.013, 0.13, 1.1], "600 K": [0.00074, 0.0074, 0.074, 0.68], "900 K": [0.00054, 0.0053, 0.052, 0.49]}, "third": {"300 K": [0.0006, 0.006, 0.06, 0.56], "600 K": [0.00044, 0.0044, 0.044, 0.42], "900 K": [0.00036, 0.0034, 0.034, 0.33]}}, "undoped_seebeck_coefficient_microvolt_per_K": {"900 K": 891}, "undoped_seebeck_coefficient_with_scattering_by_density_of_states_microvolt_per_K": {"900 K": 938}, "undoped_seebeck_coefficient_by_axis_microvolt_per_K": {"best conducting": {"900 K": 915}, "second": {"900 K": 933}, "third": {"900 K": 793}}, "undoped_conductivity_over_relaxation_time_1e18_per_ohm_m_s": {"900 K": 0.00031}, "undoped_conductivity_over_relaxation_time_by_axis_1e18_per_ohm_m_s": {"best conducting": {"900 K": 0.00037}, "second": {"900 K": 0.00033}, "third": {"900 K": 0.00023}}, "undoped_carriers_of_each_sign_per_cm3": {"900 K": 4.3e+16}, "fermi_level_above_the_conduction_band_bottom_eV": {"300 K": [-0.2, -0.14, -0.08, -0.01], "600 K": [-0.43, -0.31, -0.19, -0.07], "900 K": [-0.67, -0.49, -0.31, -0.13]}, "conductivity_mass_in_electron_masses": {"300 K": [26, 26, 26, 28], "600 K": [41, 41, 41, 44], "900 K": [55, 56, 56, 59]}, "seebeck_mass_in_electron_masses": {"300 K": [10, 10, 10, 9.6], "600 K": [6.3, 6.3, 6.2, 5.7], "900 K": [4.3, 4.3, 4.2, 3.9]}, "highest_power_factor_over_relaxation_time_1e10_W_per_m_K2_s": {"300 K": 4.0, "600 K": 3.1, "900 K": 2.4}, "doping_at_that_power_factor_per_cm3": {"300 K": 1e+21, "600 K": 1e+21, "900 K": 1e+21}, "seebeck_coefficient_at_that_power_factor_microvolt_per_K": {"300 K": -200, "600 K": -220, "900 K": -222}, "gap_of_these_bands_eV": 1.69}, "ground_state": {"method": "r²SCAN", "program": "dft", "energy_above_hull_meV_per_atom": 20, "magnetic_order": "none"}, "notes_on_the_results": {"notes": ["Those differ slightly, which adds to the error of any difference between the runs, and can by itself fail a check.", "The undoped crystal's own electrons and holes change the coefficient by 10 μV/K or more up to 10¹⁸ per cm³ at 900 K, and the second set's often at heavier doping and lower temperature too. Those values hang on the gap, and on giving electrons and holes the same relaxation time. r²SCAN usually makes a gap too narrow. HSE06 gives these bands a gap of 2.98 eV.", "The electrons are so heavy that they may hop rather than move in bands, which the calculation assumes.", "The bands have a gap of 1.69 eV, against a gap of 1.91 eV without spin–orbit coupling. r²SCAN puts empty f bands too low and filled ones too high, so these results would be unreliable if the narrow f bands of U lay near a band edge, which this calculation doesn't tell.", "Within 0.3 eV of their bottom, the conduction bands have minima at the zone-boundary point k = (0, 0.5, 0.5) (one valley) and at the zone-boundary point k = (0.5, 0.5, −1) (one valley, 0.04 eV higher). Here k is in the reciprocal axes of the conventional cell. Valleys with a barrier of under 15 meV between them count as one. Where two bands cross, the interpolation can make the crossing look like a valley.", "The electrons are so heavy that their band is probably the f band of U, so these values are unreliable.", "The sums count the calculated bands' states within 1.2 eV of the band edges, with BoltzTraP2's limit on the Fermi function's argument (fd._FD_XMAX) set to 60. For the second set, our script finds the mean squared velocity at each energy in bins of 0.005 meV, on up to eight randomly shifted k-meshes.", "BoltzTraP2 interpolated the bands from 436 k-points that symmetry leaves distinct, and misses further points near the edges by about 1 meV. The crystal's lattice planes lie up to 8.6 Å apart, so each k-point near a band edge was put on a line of 12 across the zone, at right angles to those planes. As a check, the sums were repeated with lines of half as many, and with a Fourier series that is smoother from one line to the next, each time with other random shifts. That changes the given tables of Seebeck coefficients and conductivities by 1% or less, with a coefficient's size taken as at least 86 μV/K and at most 500.", "The undoped values hang on the gap, and the coefficient above all on the assumption that electrons and holes have the same relaxation time. At 900 K they hold only for a perfect crystal, since a real one's defects can outnumber so few carriers. At 300 and 600 K so few carriers cross the gap that they aren't given.", "The highest power factor is sought among the dopings of 10¹⁷ to 10²¹ per cm³ that give the coefficient the carriers' own sign, and leave the Fermi level within 0.5 eV of the gap. At 300, 600 and 900 K it is still rising at one of those limits."]}, "run_times": {"this_property": ["r²SCAN+SOC single point with band energies, 3 runs (20 atoms, 36 k-points): from 22 s (bands at 44 k-points) to 99 s (bands at 107 k-points) on 16 vCPUs, summing to 2.4 min.", "r²SCAN+SOC single point with band energies, 2 runs (20 atoms, 36 k-points, bands at 161 k-points): 13 to 19 min each on 16 vCPUs (Intel Xeon).", "BoltzTraP2, band interpolation and Boltzmann transport, 3 runs (20 atoms, 16 bands): from 13 s (436 irreducible k-points) to 15 s (231 irreducible k-points) on 4 vCPUs (Intel Xeon), summing to 43 s.", "BoltzTraP2, band interpolation and search for valleys (20 atoms, 16 bands, 120 irreducible k-points): 3 s on 4 vCPUs (AMD EPYC).", "Together these used 9.2 vCPU-hours."]}}